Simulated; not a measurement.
{"formula": "Ba2OSe", "space_group": "Cmc2_1", "property": "band gap", "method": {"name": "HSE06, without phonons or spin–orbit coupling, but for the values that name the coupling", "program": "dft", "known_error": "In our tests on 150 semiconductors to which it gave 1 to 4 eV, HSE06 missed the measured gap by 0.3 eV on average, and was up to about 1 eV too narrow in ionic ones."}, "notes": ["Coordinates of k are in the reciprocal axes of the conventional cell."], "caution": "The crystal's structure or ground state is in some doubt; see the notes after the results.", "structure": {"cell": {"a": 4.408, "b": 16.903, "c": 6.823}, "sites": [["Ba", "4a", 0, 0.057, 0], ["Ba", "4a", 0, 0.3303, 0.0849], ["O", "4a", 0, 0.0808, 0.6406], ["Se", "4a", 0, 0.3194, 0.6038]], "relaxed_in": "r²SCAN+rVV10", "starting_structure": "a calculated one from the Open Quantum Materials Database"}, "values": {"band_gap_eV": 2.98, "gap_type": "indirect", "valence_top_at": "zone-boundary point k = (0, 1, 0)", "conduction_bottom_at": "Γ", "least_direct_gap_eV": 3.08, "least_direct_gap_at": "Γ", "band_gap_with_spin_orbit_eV": 2.96}, "ground_state": {"method": "r²SCAN+rVV10", "program": "dft", "energy_above_hull_meV_per_atom": 142, "band_gap_eV": 2.3, "magnetic_order": "none"}, "notes_on_the_results": {"notes": ["The gap with spin–orbit coupling is HSE06's, less the 0.02 eV that the coupling takes from the gap in r²SCAN on this structure.", "The remaining notes are on the crystal's structure and ground state.", "Another structure of this formula, one built by analogy with a form of Ba₂OTe, in space group P4/nmm, lies 114 meV per atom below the crystal."]}, "run_times": {"this_property": ["HSE06 single point with band energies (8 atoms, 48 k-points, bands at 2 k-points): 17 s on 16 vCPUs (AMD EPYC).", "r²SCAN single point, 2 runs (8 atoms): 9 s (48 k-points) and 14 s (162 k-points) on 4 vCPUs (AMD EPYC).", "r²SCAN single point with band energies, 2 runs (8 atoms, 48 k-points): 9 s (bands at 8 k-points) and 18 s (bands at 63 k-points) on 4 vCPUs (AMD EPYC).", "r²SCAN+SOC single point with band energies (8 atoms, 48 k-points, with a search for the band edges over many further k-points): 31 s on 16 vCPUs (AMD EPYC).", "Together these used 16 vCPU-minutes.", "Of these, the runs added for a study of the band edges with spin–orbit coupling (methods run: r²SCAN, r²SCAN+SOC) used 12 vCPU-minutes.", "A calculation may also rest on runs that weren't added for it."]}}